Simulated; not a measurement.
{"formula": "Sr2TiO4", "space_group": "I4/mmm", "property": "a first look at the phonon spectrum and its stability", "method": {"name": "harmonic phonons in a learned potential, starting from the crystal as relaxed in r²SCAN", "program": "the learned potential PET-MAD", "settings": {"potential": "PET-MAD"}, "run_in": "PET-MAD", "by_quantity": ["standard entropy: PET-MAD, harmonic, on a structure that the potential relaxed and DFT didn't, at 298 K", "heat capacity: PET-MAD, harmonic, at constant volume, on a structure that the potential relaxed and DFT didn't, at 298 K", "highest phonon at Γ without LO–TO splitting: PET-MAD, harmonic, on a structure that the potential relaxed and DFT didn't"], "in_general": "The potential, and not DFT, relaxes the crystal. Force constants come from moving each atom in a supercell. A potential has no electric fields or spins, so the LO–TO splitting is missing. In PET-MAD, 14 of 217 non-magnetic crystals known at room temperature have imaginary modes, and nine in ten of the stable ones' entropies lie within 8% of measured ones (CRC Handbook; Robie and Hemingway, 1995). The potential gives the forces, and no DFT is run. Our own scripts relax the crystal, and find the force constants and frequencies at the calculated wavevectors. phonopy interpolates, and the scripts sum over its modes."}, "notes": ["Harmonic phonons in the learned potential PET-MAD, which learned r²SCAN, from moving each atom in a supercell at least 11 Å across. The potential itself relaxed the crystal, to 13.63 Å³ per atom, and every value here is for that structure, which DFT didn't relax. The potential has no electric fields, so a polar insulator's LO–TO splitting is missing, and the top of its spectrum may be too low.", "Dispersion: every mode's frequency in cm⁻¹ along three lines from Γ, in the reciprocal axes of the conventional cell, up to the wave that doubles the primitive cell. A point with * is interpolated."], "values": {"has_no_imaginary_phonon_by_a_learned_potential": true, "lowest_optical_phonon_at_Γ_(negative_if_imaginary)_by_a_learned_potential_in_cm⁻¹": 120, "highest_phonon_at_Γ_without_the_LO_shift_by_a_learned_potential_in_cm⁻¹": 564, "lowest_phonon_among_the_waves_that_double_the_cell_(negative_if_imaginary)_by_a_learned_potential_in_cm⁻¹": 72, "most_imaginary_phonon_(negative_or_0_if_there_is_none)_by_a_learned_potential_in_cm⁻¹": 0, "top_of_the_phonon_spectrum_by_a_learned_potential_in_cm⁻¹": 827, "mean_phonon_frequency_by_a_learned_potential_in_cm⁻¹": 295, "ratio_of_the_lowest_phonon_gap's_upper_edge_to_its_lower_(1_if_there_is_no_gap)_by_a_learned_potential": 1, "zero-point_energy_by_a_learned_potential_in_meV_per_atom": 54.8, "vibrational_entropy_at_298_K_by_a_learned_potential_in_J/(K·mol_of_atoms)": 23.1, "harmonic_heat_capacity_at_298_K_by_a_learned_potential_in_J/(K·mol_of_atoms)": 20.6}, "structure": {"cell": {"a": 3.889, "c": 12.586}, "sites": [["Sr", "4e", 0, 0, 0.3547], ["Ti", "2a", 0, 0, 0], ["O", "4c", 0, 0.5, 0], ["O", "4e", 0, 0, 0.1578]], "relaxed_in": "r²SCAN", "starting_structure": "a measured one from the Crystallography Open Database"}, "notes_on_the_results": {"notes": ["Stability: no mode is imaginary at the wavevectors that were calculated, and the interpolation finds none between them, though it can miss a weak instability to a uniform strain.", "At Γ the optical modes are at 120 (×2), 130 (×2), 186 (×2), 201, 209, 254 (×2), 272 (×2), 301, 358, 472, 540 (×2) and 564 cm⁻¹. The whole spectrum's top is 827 cm⁻¹.", "On the zone's boundary, where a wave doubles the cell, the lowest mode at each point is 72 cm⁻¹ at q = (0, 0, 1), 86 cm⁻¹ at q = (1/2, 0, 1/2) and 92 cm⁻¹ at q = (1/2, 1/2, 0). The softest has 64% of its kinetic energy on Sr and 26% on Ti, and moves the atoms mostly perpendicular to c. Ti moves furthest. Here q is in the reciprocal axes of the conventional cell.", "The spectrum has no gap wider than 6 cm⁻¹.", "The mean frequency is 295 cm⁻¹. By element it is 137 for Sr, 313 for Ti and 369 for O. At 298 K the root-mean-square displacement along one axis, averaged over all directions, is 0.078 Å for Sr, 0.062 Å for Ti and 0.089 Å for O.", "The zero-point energy is 54.8 meV per atom, and the vibrational free energy, with it, is 22 meV per atom at 298 K, −77 at 600 K and −265 at 1000 K. At 298 K the entropy is 23.1 and the heat capacity at constant volume 20.6 J/(K·mol of atoms), which is 83% of 3R. These leave out anharmonicity, thermal expansion and any part of the electrons or spins.", "Along (ζ, 0, 0), ζ = 0: 0 (×3), 120 (×2), 130 (×2), 186 (×2), 201, 209, 254 (×2), 272 (×2), 301, 358, 472, 540 (×2), 564; ζ = 1/4*: 80, 86, 110, 116, 122, 170, 171, 184, 222, 241, 251, 270, 274, 308, 362, 366, 424, 466, 508, 538, 672; ζ = 1/2: 85, 108, 108, 141 (×2), 155, 161, 182, 183, 226, 274, 282, 300, 340, 385, 415, 458, 476, 507, 528, 748; ζ = 3/4*: 85, 104, 108, 119, 155, 168, 172, 173, 192, 230, 235, 264, 283, 304, 354, 380, 442, 511, 533, 556, 697; ζ = 1: 72 (×2), 101 (×2), 141 (×2), 150, 171, 191 (×2), 199, 253 (×2), 264 (×2), 301, 452, 541 (×2), 614, 638.", "Along (ζ, ζ, 0), ζ = 0: as above; ζ = 1/8*: 55, 59, 98, 110, 124, 154, 166, 197, 223, 232, 237, 256, 278, 287, 338, 360, 371, 468, 518, 539, 636; ζ = 1/4: 87, 91, 112, 120, 127, 170, 178, 188, 205, 226, 262, 298, 345, 345, 369, 377, 458, 464, 514, 535, 778; ζ = 3/8*: 98, 104, 119, 123, 134, 154, 170, 172, 198, 218, 274, 297, 384, 397, 402, 429, 437, 447, 518, 528, 827; ζ = 1/2: 92, 109, 113, 128, 129, 141, 147, 170, 199, 226, 270, 296, 402, 411, 415, 436, 460, 463, 478, 524, 811.", "Along (0, 0, ζ), ζ = 0: as above; ζ = 1/4*: 25 (×2), 43, 117 (×2), 132 (×2), 186 (×2), 196, 224, 253 (×2), 271 (×2), 301, 450, 471, 540 (×2), 572; ζ = 1/2: 47 (×2), 89, 112 (×2), 136 (×2), 188 (×2), 189, 221, 253 (×2), 269 (×2), 301, 461, 541 (×2), 578, 601; ζ = 3/4*: 64 (×2), 105 (×2), 128, 140 (×2), 181, 190 (×2), 207, 253 (×2), 266 (×2), 301, 455, 541 (×2), 587, 655; ζ = 1: 72 (×2), 101 (×2), 141 (×2), 150, 171, 191 (×2), 199, 253 (×2), 264 (×2), 301, 452, 541 (×2), 614, 638."]}, "run_times": {"this_calculation": ["The learned potential PET-MAD, relaxation, and finite-displacement phonons in a supercell (224 atoms, 42 displacements): 48 s on 4 vCPUs (AMD EPYC).", "phonopy, phonon spectrum and thermal properties from given force constants (7 atoms): 2 s on 4 vCPUs (Intel Xeon).", "phonopy, phonon dispersion from given force constants (7 atoms): 2 s on 4 vCPUs (Intel Xeon).", "Together these used 3.5 vCPU-minutes."]}}